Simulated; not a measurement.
{"formula": "Ca2LaNbO6", "space_group": "Pc", "property": "band gap under pressure", "method": {"name": "r²SCAN, from cells of slightly less and more volume with the shape and atoms relaxed, at 0 K", "program": "dft", "known_error": "In our tests of r²SCAN on nine mostly stiff crystals without moments, the gap's dE/d ln V was on average 1.0 eV from the measured one and its dE/dP 7 meV per GPa, though a soft crystal's error per GPa can be many times that."}, "notes": ["The remaining notes are on the crystal's structure and ground state.", "In a wide-gap oxide of Ti, V, Nb, Ta, Mo or W, the gap in r²SCAN is typically 0 to 15% below the measured edge of absorption, by our tests."], "caution": "Some of these results are doubtful; see the notes after them.", "structure": {"cell": {"a": 5.658, "b": 5.903, "c": 9.924, "beta": 124.66}, "sites": [["Ca", "2a", 0, 0.1942, 0], ["Ca", "2a", 0.2284, 0.2478, 0.7461], ["La", "2a", 0.461, 0.3036, 0.4913], ["Nb", "2a", 0.7265, 0.2474, 0.2437], ["O", "2a", 0.0674, 0.0676, 0.2998], ["O", "2a", 0.3893, 0.4273, 0.1934], ["O", "2a", 0.4823, 0.0314, 0.6762], ["O", "2a", 0.617, 0.2978, 0.0165], ["O", "2a", 0.8454, 0.1949, 0.4751], ["O", "2a", 0.9694, 0.4706, 0.8139]], "relaxed_in": "r²SCAN", "starting_structure": "a guess, made by putting other elements into another crystal's structure, and relaxing or resizing it with learned potentials"}, "values": {"gap_slope_with_pressure_meV_per_GPa": 7.3, "gap_slope_with_log_volume_eV": -1.01, "least_direct_gap_slope_with_log_volume_eV": -0.8, "hydrostatic_bulk_modulus_GPa": 138}, "ground_state": {"method": "r²SCAN", "program": "dft", "energy_above_hull_meV_per_atom": 0, "band_gap_eV": 3.99, "magnetic_order": "none"}, "notes_on_the_results": {"notes": ["With 2% less and more volume (steps of 0.02 in ln V), and the shape and atoms relaxed, the pressure changes by +2.90 and −2.64 GPa, which is a bulk modulus of 138 GPa. Each 1% of volume changes a by 0.29%, b by 0.30% and c by 0.39%, and the angles too.", "The r²SCAN gap changes by +20 meV when squeezed and by −21 meV when stretched, so dE/d ln V is −1.01 eV and dE/dP is 7.3 meV per GPa.", "The least direct gap changes by +15 meV when squeezed and by −17 meV when stretched, so its dE/d ln V is −0.80 eV and its dE/dP is 5.8 meV per GPa.", "A slope of under 1 eV in the volume is within the method's error, so even its sign is unsure."]}, "run_times": {"this_property": ["r²SCAN relaxation in a fixed cell, 7 runs (20 atoms, 150 k-points): from 20 s (2 steps) to 39 s (6 steps) on 16 vCPUs (AMD EPYC), summing to 3.8 min.", "r²SCAN single point with band energies, 3 runs (20 atoms, 36 k-points): from 12 s to 15 s (both of those: bands at 57 k-points) on 16 vCPUs (AMD EPYC), summing to 41 s.", "Together these used 71 vCPU-minutes."]}}